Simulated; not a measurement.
{"formula": "Ca3CoIrO6", "space_group": "R-3c", "property": "magnetic ground state among collinear orders", "method": {"name": "r²SCAN", "program": "The DFT code, and the DFT code for spin–orbit coupling, in r²SCAN's locally collinear form", "known_error": "On insulators without a U in our tests, it told rightly whether a magnet has a net moment or is an antiferromagnet in 124 of 135, missed measured ordered moments by 0.4 μB on average, and gave an order to 9 of 22 that really have none. Its competing phases and elements may have used any of our builds. Put on one zero, their energies agreed within 0.13 meV per atom in nine of ten, but about one magnetic run in fifty ended in another state."}, "notes": ["The moments are spins alone, and a site's is that within a sphere whose radius is about 0.4 of its atom's shortest bond. That holds only a third to three quarters of a 4d or 5d ion's spin.", "The values with spin–orbit coupling rest on a further run, with no atom moved and the spins started along c. All the others leave it out.", "The magnetic orders were compared without spin–orbit coupling, which is strong on Ir, and can change which is lowest."], "caution": "Some of these results are doubtful; see the notes after them.", "structure": {"cell": {"a": 9.173, "c": 10.808}, "sites": [["Ca", "18e", 0.3649, 0, 0.25], ["Co", "6a", 0, 0, 0.25], ["Ir", "6b", 0, 0, 0], ["O", "36f", 0.0231, 0.1813, 0.3839]], "relaxed_in": "r²SCAN", "starting_structure": "a calculated one from the Materials Cloud three-dimensional crystals database, as copied in the data set Massive Atomic Diversity"}, "values": {"magnetic_order": "antiferromagnetic", "kind_of_order_is_decided_in_this_method": true, "net_moment_μB_per_formula_unit": 0.0, "site_moments_μB": {"Co": [2.63, -2.63], "Ir": [0.4, -0.4], "O": [0.11, -0.11]}, "with_spin_orbit": {"sizes_of_spin_moments_μB": {"Co": 2.61, "Ir": 0.26}}, "without_it_on_the_same_k_points": {"sizes_of_spin_moments_μB": {"Co": 2.64, "Ir": 0.4}}, "list_of_orders_from_another_structure_or_filling": [{"order": "the ground state's order (spins opposed in none of the Co–Ir pairs at 2.69 Å, 2/3 at 5.38 Å and none of the Ir–Ir pairs at 5.39 Å)", "energy_meV_per_magnetic_atom": -171}, {"order": "spins opposed in half of the Co–Ir pairs at 2.69 Å, half at 5.38 Å and all of the Ir–Ir pairs at 5.39 Å", "energy_meV_per_magnetic_atom": -94}, {"order": "parallel spins", "energy_meV_per_magnetic_atom": 0}]}, "ground_state": {"method": "r²SCAN", "program": "The DFT code, and the DFT code for spin–orbit coupling, in r²SCAN's locally collinear form", "energy_above_hull_meV_per_atom": 64}, "notes_on_the_results": {"notes": ["By their coarse meshes of k-points, the list's energies can be several meV off.", "Spins are parallel out to 2.70 Å, and opposed in 2/3 of the Co–Ir pairs at 5.37 Å and in none of the Co–Co pairs at 5.40 Å. The spins form alternating (110) layers, 4.6 Å apart.", "This is the lowest state found from 14 collinear starts. The list's distances and energies, per Co or Ir atom, are from rougher runs with fewer k-points, on the structure to which parallel spins first relaxed. With the two compared states relaxed and with the full k-points, this state lies 1.4 meV per Co or Ir atom below parallel spins. The list leaves out further states, from +38 up. In the list, the state at 0 is a metal.", "The starting structure's symmetry leaves electrons in a partly filled degenerate level, which this order's lower symmetry splits. Parallel spins weren't found with the same distortion, so the small difference between the two may hold more than a coupling of the spins.", "In its magnetic order, a distortion strains the crystal by up to 0.6% and shifts atoms by up to 0.07 Å, which is averaged out in the structure that is given. Before that averaging, Co has 6 O (2 at 2.06, 2 at 2.17 and 2 at 2.18 Å).", "The list is from before parallel spins gained 186 meV per Co or Ir atom, so its differences hold much of that gain, and aren't couplings of the spins.", "Without a U, the gap in r²SCAN of a compound with moments on an open d shell can be several times too narrow.", "The two runs' gaps are 0.42 eV with the coupling and 0.39 eV without it. The gap with the coupling is given as it stands, so its difference from the ground state's own gap includes the change of PAW data. The spins' common axis was held where it started, and another may be lower in energy.", "With spin–orbit coupling, Ir's spin density can point many ways within each atom, and r²SCAN has no unique form for that. The run with it takes the locally collinear form, which follows the spin's direction at each point. The gap and Ir's spin can depend strongly on that choice, and on the code. The projected form, which is the DFT code's default and takes only the spin along one axis, tends to give narrower gaps, and the multicollinear form wider ones. None is known to be the most accurate.", "The integral of the spin density's size, whatever its direction, is 4.01 μB per formula unit with the coupling and 4.11 without it."]}}